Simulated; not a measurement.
{"formula": "C26H28Cl2CuN4Se4", "space_group": "P-1", "property": "magnetic ground state among collinear orders", "method": {"name": "r²SCAN+rVV10", "program": "dft", "known_error": "On insulators without a U in our tests, it told rightly whether a magnet has a net moment or is an antiferromagnet in 124 of 135, missed measured ordered moments by 0.4 μB on average, and gave an order to 9 of 22 that really have none. Its competing phases and elements may have used any of our builds. Put on one zero, their energies agreed within 0.13 meV per atom in nine of ten, but about one magnetic run in fifty ended in another state."}, "notes": ["The moments are spins alone, and a site's is that within a sphere whose radius is about 0.4 of its atom's shortest bond.", "A label such as N1 counts that element's sites, in the structure's order.", "r²SCAN binds monovalent Cu in halides too weakly against divalent Cu and the metal, by 0.3 to 0.5 eV for each Cu atom in our tests against measurement. So it makes the real CuCl, CuBr and CuI unstable, and halides with less Cu too stable.", "Without a U, the gap in r²SCAN+rVV10 of a compound with moments on an open d shell can be several times too narrow."], "caution": "Some of these results are doubtful; see the notes after them.", "values": {"magnetic_order": "antiferromagnetic", "kind_of_order_is_decided_in_this_method": true, "net_moment_μB_per_formula_unit": 0.0, "site_moments_μB": {"N1": [0.05, -0.05], "Cu": [0.58, -0.58], "Cl": [0.1, -0.1]}, "list_of_orders": [{"order": "the ground state's order (spins opposed in all of the Cu–Cu pairs at 8.04 Å, none at 8.54 Å and none at 11.65 Å)", "energy_meV_per_magnetic_atom": -1.5}, {"order": "spins opposed in all of the Cu–Cu pairs at 8.04 Å, none at 8.54 Å and all at 11.65 Å", "energy_meV_per_magnetic_atom": -1.5}, {"order": "spins opposed in none of the Cu–Cu pairs at 8.04 Å, all at 8.54 Å and all at 11.65 Å", "energy_meV_per_magnetic_atom": -1.3}, {"order": "spins opposed in none of the Cu–Cu pairs at 8.04 Å, all at 8.54 Å and none at 11.65 Å", "energy_meV_per_magnetic_atom": -1.2}, {"order": "parallel spins", "energy_meV_per_magnetic_atom": 0}]}, "structure": {"cell": {"a": 8.041, "b": 8.545, "c": 11.649, "alpha": 88.51, "beta": 79.91, "gamma": 62.8}, "sites": [["N", "2i", 0.1117, 0.155, 0.9409], ["N", "2i", 0.3918, 0.3595, 0.515], ["H", "2i", 0.0701, 0.6519, 0.367], ["H", "2i", 0.1084, 0.1113, 0.7686], ["H", "2i", 0.113, 0.5471, 0.5658], ["H", "2i", 0.1621, 0.9206, 0.3434], ["H", "2i", 0.2528, 0.3088, 0.6948], ["H", "2i", 0.2596, 0.4187, 0.051], ["H", "2i", 0.2565, 0.1667, 0.385], ["H", "2i", 0.3294, 0.4643, 0.8414], ["H", "2i", 0.3499, 0.5135, 0.2011], ["H", "2i", 0.4025, 0.7687, 0.3458], ["H", "2i", 0.3479, 0.727, 0.7576], ["H", "2i", 0.4138, 0.9444, 0.1522], ["H", "2i", 0.4223, 0.1469, 0.172], ["H", "2i", 0.4926, 0.002, 0.3526], ["Cu", "1a", 0, 0, 0], ["C", "2i", 0.1512, 0.2385, 0.0193], ["C", "2i", 0.1449, 0.1822, 0.8274], ["C", "2i", 0.2054, 0.5468, 0.3806], ["C", "2i", 0.2229, 0.2925, 0.7875], ["C", "2i", 0.23, 0.3512, 0.9863], ["C", "2i", 0.229, 0.4884, 0.4915], ["C", "2i", 0.2676, 0.3771, 0.8685], ["C", "2i", 0.2902, 0.9012, 0.3744], ["C", "2i", 0.3501, 0.0414, 0.3347], ["C", "2i", 0.3515, 0.068, 0.2052], ["C", "2i", 0.3601, 0.4696, 0.2892], ["C", "2i", 0.4627, 0.7134, 0.5731], ["C", "2i", 0.47, 0.6631, 0.6878], ["Se", "2i", 0.0858, 0.1994, 0.1799], ["Se", "2i", 0.2276, 0.9006, 0.544], ["Cl", "2i", 0.2964, 0.7651, 0.9942]], "relaxed_in": "r²SCAN+rVV10", "starting_structure": "a measured one from the Crystallography Open Database"}, "ground_state": {"method": "r²SCAN+rVV10", "program": "dft", "energy_above_hull_meV_per_atom": 229}, "notes_on_the_results": {"notes": ["By their coarse meshes of k-points, the list's energies can be several meV off.", "Its volume ends 5% smaller than in the measured structure from which it began. The calculation leaves out thermal and zero-point expansion.", "Spins are opposed in all of the Cu–Cu pairs at 8.04 Å and in none at 8.54 Å. The spins form alternating (100) layers, 7.0 Å apart. With its spins parallel, the net moment is 1.00 μB per formula unit, which counts the spin outside the spheres too. The spins lie 8.0 Å or more apart and hardly couple, so they would be paramagnetic at all but the lowest temperatures.", "This is the lowest state found from nine collinear starts. The list's distances and energies, per Cu, are from rougher runs with fewer k-points, on the structure relaxed from parallel spins. With the full k-points, and relaxed only where that promised a gain, this state lies 1.4 meV per Cu below parallel spins. Relaxing this order promised next to no gain, so its structure is the one to which the parallel start relaxed. The list leaves out further states, from −0.2 up."]}}